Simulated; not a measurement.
{"formula": "Eu2CdP2", "space_group": "Cmc2_1", "property": "Bader charges", "method": {"name": "r²SCAN+rVV10, with Bader's analysis of the density", "program": "our DFT code", "known_error": "In our tests on over 100 crystals, our DFT code's and VASP's mean charges of an element differed by 0.01 e in the median, and by about 0.3 e at most, in perchlorates, where our DFT code's match a calculation with all the electrons."}, "notes": ["Sites are numbered by element in the order of the structure's list, and are given only where an element's atoms differ by 0.05 e or more.", "A Bader charge is not an oxidation state: in a salt it's usually smaller, and in an alloy it also counts how the atoms share the space.", "Our own script averages the atoms' charges, and gives any maximum of the density on a bond between two like atoms of a non-metal or metalloid to those atoms.", "Electrons between the atoms, as in an electride, count as an atom's unless the density has a maximum there.", "The remaining notes are on the crystal's structure and ground state.", "r²SCAN can make the volume of a compound of divalent Eu 5% too small."], "caution": "The crystal's structure or ground state is in some doubt; see the notes after the results.", "structure": {"cell": {"a": 4.253, "b": 16.189, "c": 7.206}, "sites": [["Eu", "4a", 0, 0.037, 0], ["Eu", "4a", 0, 0.2012, 0.3428], ["Cd", "4a", 0, 0.4011, 0.158], ["P", "4a", 0, 0.1787, 0.7553], ["P", "4a", 0, 0.4384, 0.7945]], "relaxed_in": "r²SCAN+rVV10", "starting_structure": "a calculated one, made by putting other elements into a structure from the Materials Project or the Crystallography Open Database and relaxing it with the learned potential PET-OMat"}, "values": {"mean_charges_e": {"Eu": 1.34, "Cd": 0.31, "P": -1.5}, "charges_of_unlike_sites_e": {"Eu1": 1.31, "Eu2": 1.37, "P1": -1.46, "P2": -1.55}, "mean_basin_volumes_Å3": {"Eu": 21.0, "Cd": 20.3, "P": 30.8}}, "ground_state": {"method": "r²SCAN+rVV10", "program": "our DFT code", "energy_above_hull_meV_per_atom": 0, "magnetic_order": "ferromagnetic"}, "notes_on_the_results": {"notes": ["The remaining notes are on the crystal's structure and ground state.", "r²SCAN puts europium's filled 4f states too high, which often closes a gap, and then makes its magnetic order unreliable. In that functional the crystal's electrons nearly fill whole bands, so the real one may well be a semiconductor.", "r²SCAN+rVV10 can choose the wrong magnetic order in a metal."]}, "run_times": {"this_property": ["Our DFT code, r²SCAN+rVV10 single point with Bader charges (10 atoms, 400 k-points, spin-polarised): 2.5 min on 16 vCPUs (Intel Xeon)."]}}